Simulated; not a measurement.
{"fragment": "CH3", "formula": "CH3", "face": "PtSi(011)", "about": "Part of a network of reactions for the thermal atomic layer deposition of PtSi on itself. The slab was cut from the crystal at rev-vdW-DF2's lattice (a = 5.657, b = 3.626, c = 5.967 Å), and is 8.2 Å thick, with its lowest 50% of atoms held and Si outermost. In rev-vdW-DF2 it had the lowest surface energy of 37 endings of 9 low-index faces that aren't polar, each in its smallest cell, at chemical potentials midway between those of the film's equilibria with its two neighbouring solids. In rev-vdW-DF2's tests of this slab with Cl, CO and an adatom, a finer k-mesh than the energies' moved an energy of adsorption by up to 0.02 eV (1.4%), and more held layers by 0.11 eV (9.7%), where the percentages are of those energies' mean size.", "method": "Plane-wave PAW DFT. rev-vdW-DF2 made the structures and vibrations, from starts that learned potentials proposed, and r²SCAN+rVV10, optB88-vdW and RPBE are single points on those structures. optB88-vdW is close kin to rev-vdW-DF2, so their agreement shows little, and RPBE has no dispersion, so it binds large fragments too weakly. A star marks what is adsorbed. Each fragment is alone in its cell on a clean face, where a film that grows is crowded and rough. Energies are electronic, with no zero-point energy unless they say so. The slab is Pt48Si48, with its lowest 48 atoms held, in a cell of 1.58 nm² by 22.5 Å, with a dipole correction. Its k-mesh is 2×2 shifted for structures and 2×2 shifted for energies, which are extrapolated from a Gaussian smearing of 0.2 eV. Each energy had a search for lower electronic states. rev-vdW-DF2's also tested for a magnet, and the other methods have spin only where it found one. Free molecules and solids were relaxed in rev-vdW-DF2 too, in cells and meshes of their own, and each method has one cutoff for them and the slab. Atoms count as bonded within 1.22 times the sum of their covalent radii plus 0.1 Å, and hollows of different stacking aren't told apart. Wavenumbers are with the slab held still, so by the reduced mass the stretch of a bond to one of its atoms is too low, by up to about half where that atom is much the lighter.", "search": "The learned potential PET-MAD relaxed 32 starts, which were made by docking it at random sites. It then tried 16 changes to the lowest. Another learned potential relaxed 96 more starts. DFT relaxed 2 of the proposed structures.", "known_errors": ["Against 9 binding energies of H, O and small molecules on Ru, Rh and Ir, derived from measurements, the mean absolute error was 0.33 eV (29% of the mean size) in rev-vdW-DF2, 0.49 (43%) in r²SCAN+rVV10, 0.33 (29%) in optB88-vdW and 0.29 (25%) in RPBE. In rev-vdW-DF2, all of them were too strong. RPBE's error is mostly that of NH₃ and two alkanes, which it binds too weakly or not at all. In rev-vdW-DF2, 7 differences between them of over 0.2 eV (0.61 on average) were 25% off, and 100% had the right sign. So rev-vdW-DF2 missed our pass mark (0.2 eV and 25%, with differences under 50% off and 85% right in sign). Trends between faces are barely tested. No measured case had a halogen, a precursor or a large ligand, or was on Mo or a compound.", "A random 75 early fragments were searched again, about three times as hard and from another seed. In rev-vdW-DF2 that found a state over 0.1 eV lower (3% of a mean formation energy) in 6 of them, by at most 0.8 eV. The larger ones among them had had about 50 to 65 starts on PET-MAD, where later ones have 112."], "adsorption_energy_eV": {"reaction": "CH3(g) → CH3*", "unpaired_electrons_in_the_gas": 1, "rev-vdW-DF2": -3.03, "r²SCAN+rVV10": -3.08, "optB88-vdW": -2.99, "RPBE": -2.65, "range": "0.43 eV, 15% of their mean size (0.09 eV without RPBE)", "signs": "agree"}, "formation_energy_eV": {"reaction": "CH4(g) → CH3* + 0.5 H2(g)", "rev-vdW-DF2": -0.57, "r²SCAN+rVV10": -0.73, "optB88-vdW": -0.58, "RPBE": -0.28, "range": "0.45 eV, 83% of their mean size (0.16 eV without RPBE)", "signs": "agree"}, "desorption": {"about": "Whole, by detailed balance with an ideal gas, assuming that every collision sticks with no barrier, on 15 sites a nm². It may react sooner. The adsorbate's atoms vibrate harmonically on a rigid slab, with imaginary modes and those under 50 cm⁻¹ raised to that, which understates the entropy of what is loosely bound.", "°C": [200, 300, 400], "rev-vdW-DF2_zero_point_change_on_adsorbing_eV": 0.17, "free_energy_of_adsorption_at_10_Pa_eV": {"rev-vdW-DF2": [-1.78, -1.55, -1.31], "r²SCAN+rVV10": [-1.83, -1.6, -1.36], "optB88-vdW": [-1.75, -1.51, -1.28], "RPBE": [-1.41, -1.17, -0.94]}, "log10_rate_constant_per_s": {"rev-vdW-DF2": [-14.7, -9.3, -5.6], "r²SCAN+rVV10": [-15.2, -9.8, -6.0], "optB88-vdW": [-14.3, -9.0, -5.3], "RPBE": [-10.7, -6.0, -2.8], "range": [4.5, 3.8, 3.2], "range_without_RPBE": [0.9, 0.8, 0.7]}}, "in_rev-vdW-DF2": {"bonded": "C to 1 Si", "bonds_to_the_slab_Å": {"C1–Si(s)": [1.88]}, "own_bonds_Å": {"C1–H2": 1.1, "C1–H3": 1.1, "C1–H4": 1.1}, "bader_charge_e": -0.61, "bader_charges_e": {"C1": -0.71, "H2": 0.03, "H3": 0.03, "H4": 0.04}, "work_function_eV": {"clean": 5.07, "with_it": 4.89}, "largest_move_of_a_slab_atom_Å": 0.06, "wavenumbers_cm-1": "114 119 141 544 738 746 1216 1387 1391 2937 3024 3026", "structure_Å": "C1 0.00 0.00 1.80; H2 -0.88 -0.45 2.29; H3 0.22 0.97 2.27; H4 0.86 -0.67 1.94; Si(s) -0.35 0.24 -0.03"}, "run_times": ["a search for a fragment's poses with the learned potential PET-MAD (100 atoms): 195 s on 16 vCPUs (Intel Xeon).", "relaxations with a learned potential, and not DFT (100 atoms): 9 s on one shared H100.", "rev-vdW-DF2 relaxation of a slab, 3 runs (96 to 100 atoms): 43 to 170 s each on 16 vCPUs (AMD EPYC, Intel Xeon).", "rev-vdW-DF2 single point on a slab, with a search for lower electronic states, 3 runs (96 to 100 atoms): 43 to 395 s each on 16 vCPUs (AMD EPYC).", "r²SCAN+rVV10 single point on a slab, with a search for lower electronic states, 2 runs (96 to 100 atoms): 163 to 204 s each on 16 vCPUs (AMD EPYC).", "optB88-vdW single point on a slab, with a search for lower electronic states, 2 runs (96 to 100 atoms): 53 to 54 s each on 16 vCPUs (AMD EPYC).", "RPBE single point on a slab, with a search for lower electronic states, 2 runs (96 to 100 atoms): 36 to 39 s each on 16 vCPUs (AMD EPYC).", "rev-vdW-DF2 force constants of an adsorbate by finite differences in the DFT code (100 atoms): 383 s on 16 vCPUs (AMD EPYC)."]}